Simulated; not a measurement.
{"property": "how strain changes a hop's barrier", "host": "polar Hf0.5Zr0.5O2 with its cations ordered", "formula": "HfZrO4", "defect": "an interstitial In", "symbol": "In_i", "method": "Plane-wave PAW DFT, in a supercell of 144 sites with one k-point away from Γ, Gaussian smearing of 0.01 eV and no symmetry, at 0 K and without vibrations, dispersion or spin–orbit coupling. The starts are the lowest form and the highest saddle of the lowest path for long-range travel that a search with elastic bands had found in r²SCAN, without strain and with an older build. r²SCAN relaxed the atoms to 0.005 eV/Å without strain, and to 0.01 at each strain of the series. The saddle, to twice those forces, came from a minimum-mode search that tested its curvature and order once but not its ends, and was mostly followed by relaxations across that mode and our own Newton steps along it. HSE06 and PBEsol each moved the atoms again, without strain. Each method has its own lattice and elastic constants, and its cutoff's middle is 570 eV in r²SCAN, 510 eV in HSE06 and 510 eV in PBEsol. Each relaxed cell was searched for lower electronic states. A strained one starts from the unstrained structure and magnetic order, so another form may come lower under strain. Dipoles come from the stress less the perfect supercell's, averaged over the defect's own symmetry. Charged formation energies have Kumagai and Oba's correction, with r²SCAN's static permittivity and its slope in the strain. Their dipoles take the band edge's own slope, in place of the program's estimated offset. A barrier is a plain difference of energies.", "known_error": "This kind missed its check against measurements. The main methods missed five measured migration volumes, all small, by 93% of their mean size on average. Only one was in a host with a gap, germanium, where r²SCAN has the right sign but over twice the size. No saddle's anisotropy was checked. A migration volume can depend on the supercell's size, mostly in oxides and Ge. In r²SCAN a larger supercell changed 13 of 77 migration volumes by over 10% and 0.5 Å³, with a median of 19% among those. Ten of them were among the 32 in oxides, and two among the five in Ge.", "definitions": "Strain and stress are positive in tension. The conventional cell's a lies along x and its b in the plane of x and y, and tensors are listed as xx, yy, zz, yz, xz and xy. The elastic dipole is minus the formation energy's slope in the strain, with the atoms' chemical potentials fixed. The relaxation volume is that energy's slope in the pressure, where 1 Å³ is 6.24 meV/GPa. It's the crystal's change of volume at a fixed number of sites. An atom's listed neighbours are only its nearest, and may leave out bonds that are over about a tenth longer. A charged defect's values depend on where its electrons go, and have the Fermi level tied to the valence band's top unless they name the conduction band. Where a strain splits either edge, dipoles and slopes take its mean. The barrier is the saddle's energy over the lowest form's, which needn't lie beside it, and leaves out the defect's formation. The migration dipole is the saddle's less the mean over the lowest form's orientations, and a positive migration volume means that pressure raises the barrier. Under biaxial strain the crystal is a film on the named plane with a free face, and under uniaxial stress a bar along the named direction with free sides, both by linear elasticity.", "notes": ["Another saddle on the path lay within 0.15 eV of this one, and could become the highest under strain.", "Another form lay within 0.15 eV of the lowest, and could fall below it under strain.", "Another path's top lay within 0.15 eV of this saddle, and could come lower under strain.", "This charge needn't be the stable one at a given Fermi level.", "Without strain, one such path runs only along one line, or any equivalent one, and the search found none as low that spreads further.", "At a biaxial strain of +2% in r²SCAN, the lowest form may have changed its form, as an atom moved 0.63 Å and its energy is 62 meV lower than the stresses account for.", "At a biaxial strain of +2% in r²SCAN, the saddle may have changed its form, as an atom moved 0.34 Å."], "host_crystal": {"space_group": "Pc", "a_b_c_Å": {"r²SCAN": [5.265, 5.051, 5.078], "HSE06": [5.256, 5.046, 5.072], "PBEsol": [5.242, 5.034, 5.056]}, "β_in_r²SCAN_degrees": 90.2, "volume_per_atom_Å3": {"r²SCAN": 11.25, "HSE06": 11.21, "PBEsol": 11.12}, "bulk_modulus_GPa": {"r²SCAN": 214, "HSE06": 215, "PBEsol": 215}, "elastic_constants_in_r²SCAN_GPa": {"C11": 374, "C12": 143, "C13": 108, "C15": -1, "C22": 404, "C23": 130, "C25": 3, "C33": 395, "C35": 2, "C44": 92, "C46": -2, "C55": 89, "C66": 130}, "band_gap_eV": {"r²SCAN": 4.47, "HSE06": 5.63, "PBEsol": 3.93}, "gap_under_pressure_meV_per_GPa": {"r²SCAN": 13.0, "HSE06": 10.9, "PBEsol": 14.0}}, "lowest_form": {"charge": 1, "net_spin_μB": 0, "structure_in_r²SCAN": {"point_group_within_0.1_Å": "1", "in_words": "One In lies between the sites, with 3 O at 2.11 to 2.17 Å, 2 O at 2.33 to 2.38 Å, 1 Zr at 2.68 Å, 4 Hf at 2.69 to 2.88 Å and 1 Zr at 2.94 Å. One O has 1 In at 2.11 Å, 1 Hf at 2.19 Å, 1 Zr at 2.20 Å, 1 Zr at 2.38 Å and 2 O at 2.42 to 2.49 Å, and lies 0.90 Å from a site of O, which in the perfect crystal has 3 neighbours at a mean 2.11 Å. The host's other largest moves are Hf by 0.41 Å.", "nearest_atoms_Å": ["O -0.47 -0.60 -0.73", "In 0.47 0.60 0.73", "O 1.47 1.93 -0.65", "O 2.13 -0.67 0.12", "Hf 0.39 -2.09 0.62", "Zr 0.05 0.99 -2.16", "O 1.82 2.08 1.91", "O 0.88 -0.81 2.60", "Zr -2.37 -1.58 -1.77", "O -1.19 -2.90 -0.58", "O -1.69 0.04 -2.81", "Zr -0.01 1.05 3.32", "Hf -2.31 1.10 0.79", "Hf 0.43 3.47 0.71", "Hf 3.31 1.06 0.70"]}, "Bader_charges_and_volumes_in_r²SCAN": "In +0.92 e and 13.2 Å³; O -1.33 e and 11.2 Å³; the perfect host's Hf +2.73 e and 9.8 Å³; the perfect host's O -1.36 e and 12.0 Å³; the perfect host's Zr +2.70 e and 9.9 Å³", "elastic_dipole_eV": {"r²SCAN": [25.7, 27.7, 27.7, -0.7, -5.3, -4.4], "HSE06": [26.7, 28.1, 27.8, -0.7, -5.4, -4.1], "PBEsol": [24.2, 26.1, 26.4, -0.8, -5.0, -4.1]}, "relaxation_volume_Å3": {"r²SCAN": 20.2, "HSE06": 20.5, "PBEsol": 19.1}, "relaxation_volume_with_the_Fermi_level_at_the_conduction_band_Å3": {"r²SCAN": 22.3, "HSE06": 22.3, "PBEsol": 21.4}}, "saddle": {"charge": 1, "net_spin_μB": 0, "structure_in_r²SCAN": {"point_group_within_0.1_Å": "1", "in_words": "One In lies between the sites, with 3 O at 2.04 to 2.14 Å, 1 O at 2.34 Å, 1 Zr at 2.50 Å and 1 Hf at 2.71 Å. One O lies between the sites, with 1 Zr at 2.11 Å, 1 In at 2.11 Å, 2 Hf at 2.19 to 2.20 Å and 3 O at 2.39 to 2.50 Å. A site of O, which in the perfect crystal has 4 neighbours at a mean 2.19 Å, is empty, with 1 Hf at 2.15 Å, 1 Hf at 2.37 Å, 1 Zr at 2.57 Å and 1 Zr at 3.02 Å from its middle. The host's other largest moves are O by 0.92 Å, Zr by 0.78 Å, O by 0.54 Å and Zr by 0.43 Å.", "nearest_atoms_Å": ["O 0.43 0.81 -0.41", "In -0.18 -0.95 0.58", "O 1.60 -1.94 0.41", "Zr 0.93 1.84 1.36", "O -0.42 0.17 2.39", "Hf -1.43 1.53 -1.32", "Hf 1.34 -0.77 -1.66", "O -1.28 -2.93 1.17", "O 2.73 0.17 -0.36", "O -1.01 2.52 0.51", "Zr -2.54 -1.09 1.38", "O -0.41 0.14 -2.67"]}, "Bader_charges_and_volumes_in_r²SCAN": "In +0.98 e and 15.4 Å³; O -1.31 e and 10.5 Å³", "elastic_dipole_eV": {"r²SCAN": [41.7, 30.1, 28.2, -1.1, -7.4, 2.1], "HSE06": [42.3, 30.2, 29.1, -0.5, -7.2, 2.5], "PBEsol": [40.4, 29.3, 27.0, -1.5, -7.9, 2.2]}, "relaxation_volume_Å3": {"r²SCAN": 25.2, "HSE06": 25.7, "PBEsol": 24.0}, "relaxation_volume_with_the_Fermi_level_at_the_conduction_band_Å3": {"r²SCAN": 27.3, "HSE06": 27.5, "PBEsol": 26.3}}, "hop": {"largest_moves_between_its_ends": "In by (-1.1, -0.3, -1.7) Å and O by (0.0, 0.0, 1.0) Å", "barrier_eV": {"r²SCAN": 1.43, "HSE06": 1.41, "PBEsol": 1.41}, "migration_dipole_eV": {"r²SCAN": [16.0, 2.5, 0.4, -1.1, -2.1, 2.1], "HSE06": [15.6, 2.2, 1.3, -0.5, -1.8, 2.5], "PBEsol": [16.2, 3.2, 0.5, -1.5, -2.9, 2.2]}, "migration_volume_Å3": {"r²SCAN": 5.0, "HSE06": 5.2, "PBEsol": 4.9}, "slopes_of_the_barrier": {"meV_per_%_of_biaxial_strain": {"(0 0 1)": {"r²SCAN": -182, "HSE06": -170, "PBEsol": -190}}, "meV_per_%_of_strain_under_uniaxial_stress": {"[1 0 0]": {"r²SCAN": -152, "HSE06": -147, "PBEsol": -150}}}, "classical_rates_with_an_assumed_prefactor_of_1e13_per_s": {"at_400_°C": {"log10_of_hops_per_s": {"r²SCAN": 2.3, "HSE06": 2.4, "PBEsol": 2.4}, "factor_at_1_GPa_of_pressure": {"r²SCAN": 0.58, "HSE06": 0.57, "PBEsol": 0.59}, "range_of_the_methods_in_decades": 0.1}}}, "agreement_of_the_methods": "Each of the defect's volumes and slopes has 3 methods. Of the 7 that aren't close to zero, they agree on every sign, and their range is a median 6% of the largest size.", "series_in_r²SCAN": {"hydrostatic_pressure": {"volume_change_%": [-1.5, 0.0, 1.5], "pressure_GPa": [3.35, 0.0, -3.07], "lowest_form": {"mean_distance_from_In_to_its_4_nearest_O_Å": [2.181, 2.191, 2.201]}, "saddle": {"mean_distance_from_In_to_its_3_nearest_O_Å": [2.09, 2.096, 2.102]}, "barrier_eV": [1.536, 1.431, 1.338]}, "biaxial_strain_on_(0 0 1)": {"strain_%": [-2.0, -1.0, 0.0, 1.0, 2.0], "stress_GPa": [-10.07, -4.84, 0.0, 4.34, 8.03], "volume_change_per_unit_strain": 1.4, "lowest_form": {"mean_distance_from_In_to_its_4_nearest_O_Å": [2.18, 2.185, 2.191, 2.201, 2.246]}, "saddle": {"mean_distance_from_In_to_its_3_nearest_O_Å": [2.08, 2.088, 2.096, 2.106, 2.163]}, "barrier_eV": [1.87, 1.633, 1.431, 1.281, 1.382]}, "uniaxial_stress_along_[1 0 0]": {"strain_%": [-1.0, 0.0, 1.0], "stress_GPa": [-3.23, 0.0, 3.01], "volume_change_per_unit_strain": 0.53, "lowest_form": {"mean_distance_from_In_to_its_4_nearest_O_Å": [2.192, 2.191, 2.19]}, "saddle": {"mean_distance_from_In_to_its_3_nearest_O_Å": [2.094, 2.096, 2.099]}, "barrier_eV": [1.58, 1.431, 1.281]}}, "run_times": ["r²SCAN relaxation and search for lower states of the perfect supercell, in the DFT code (144 atoms): 185 s on 8 vCPUs (AMD EPYC).", "r²SCAN relaxation and search for lower states, in the DFT code, 2 runs (145 atoms): 274 to 310 s each on 8 vCPUs (AMD EPYC).", "r²SCAN relaxations and searches for lower states under strain of the perfect supercell, in the DFT code, 3 runs (144 atoms): 378 to 863 s each on 8 vCPUs (AMD EPYC).", "r²SCAN relaxations and searches for lower states under strain, in the DFT code (145 atoms): 2,181 s on 8 vCPUs (AMD EPYC).", "r²SCAN saddle search and search for lower states, in the DFT code (145 atoms): 1,324 s on 8 vCPUs (AMD EPYC).", "r²SCAN saddle searches and searches for lower states under strain, in the DFT code (145 atoms): 5,274 s on 8 vCPUs (Intel Xeon).", "HSE06 relaxation and search for lower states of the perfect supercell, in the DFT code (144 atoms): 38 s on one H100.", "HSE06 relaxation and search for lower states, in the DFT code (145 atoms): 39 s on one H200.", "HSE06 saddle search and search for lower states, in the DFT code (145 atoms): 46 s on one H200.", "PBEsol relaxation and search for lower states of the perfect supercell, in the DFT code (144 atoms): 92 s on 8 vCPUs (AMD EPYC).", "PBEsol relaxation and search for lower states, in the DFT code (145 atoms): 139 s on 8 vCPUs (AMD EPYC).", "PBEsol saddle search and search for lower states, in the DFT code (145 atoms): 193 s on 8 vCPUs (AMD EPYC)."]}